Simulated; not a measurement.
{"formula": "BiVO4", "space_group": "I4_1/a", "property": "the electronic and static permittivities, Born charges and optical vibrations at Γ", "method": {"name": "the dielectric response, starting from the crystal as relaxed in PBE", "program": "our DFT code", "run_in": "PBE", "as_run": ["Our DFT code calculated the response to a field and the vibrations at Γ by perturbation theory in PBE, for the relaxed crystal."], "by_quantity": ["birefringence: PBE, of the electrons alone, at long wavelengths; in size", "refractive index: PBE, of the electrons alone, at long wavelengths"], "in_general": "Perturbation theory gives the electronic permittivity and, except in most magnets, the Born charges. Where it can't take the ground state's functional, another stands in. Harmonic vibrations give the ions' part. Against measurements, r²SCAN's electronic permittivity was typically 5% off (HSE06's 2%), at worst 31% high or 66% low, and the top frequency 3%. Across 120 crystals, r²SCAN's static permittivity was typically 4% off below 20, and 21% above. Our DFT code gives the electrons' response and force constants. A repeat uses VASP. Our own scripts take slopes where runs give only forces or Berry phases, impose symmetry and sum rules, find the modes, and apply Gonze and Lee's formulas."}, "notes": ["Our DFT code calculated the response to a field and the vibrations at Γ by perturbation theory in PBE, for the relaxed crystal."], "structure": {"origin_choice": 2, "cell": {"a": 5.166, "c": 11.779}, "sites": [["Bi", "4a", 0, 0.25, 0.125], ["V", "4b", 0, 0.25, 0.625], ["O", "16f", 0.1383, -0.0009, 0.2969]], "relaxed_in": "PBE", "starting_structure": "a calculated one from the Materials Project"}, "values": {"electronic_permittivity": 6.95, "static_permittivity": 84.5, "refractive_index": 2.636, "birefringence": 0.216, "lowest_optical_vibration_at_Γ_in_cm⁻¹": 51, "highest_vibration_at_Γ_without_the_longitudinal_shift_in_cm⁻¹": 792, "highest_vibration_at_Γ_with_the_longitudinal_shift_in_cm⁻¹": 847}, "notes_on_the_results": {"notes": ["Electronic permittivity ε∞, with the ions held: 7.33 in the plane of a and b and 6.20 along c, with a mean of 6.95. Well below the gap and above the vibrations, the mean gives a refractive index of 2.636, and the birefringence is 0.216, with the lower index for a field along c.", "Born charges in e, as means over directions: Bi +5.79, V +4.96 (principal values +3.83, +5.52 and +5.52), O −2.69 (principal values −5.02, −2.13 and −0.90).", "Static permittivity, with the ions free and the cell held: 71.3 in the plane of a and b and 111 along c, with a mean of 84.5. Of the 77.6 that the ions add to the mean, 39.1 comes from the vibration at 96 cm⁻¹ (kinetic energy 51% O, 30% Bi and 20% V) and 33.8 from that at 55 cm⁻¹ (35% Bi, 35% O and 30% V). The polar vibrations' mean frequency, weighted by what each adds and taken over inverse squares, is 71 cm⁻¹.", "Optical vibrations at Γ, without the longitudinal shift, run from 51 to 792 cm⁻¹, and number 33. The lowest one's kinetic energy is 90% Bi, and the highest one's 100% O. With the field that a long polar wave brings, the highest frequency in any direction is 847 cm⁻¹, and that vibration's kinetic energy is 67% O and 32% V."]}, "run_times": {"this_calculation": ["Our DFT code, PBE DFPT Γ-point phonons, permittivity and Born charges with their ground state (12 atoms, 128 k-points, 128-point k-mesh for the field's response in a reduced basis): 65 s on 16 vCPUs (AMD EPYC)."]}}